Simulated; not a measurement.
{"formula": "La4Y5Sc2", "space_group": "C2/m", "property": "magnetic ground state among collinear orders", "method": {"name": "r²SCAN", "program": "dft", "known_error": "On metals with no moment on V to Ni or in an f shell in our tests, it told rightly whether a magnet has a net moment or is an antiferromagnet in 4 of 7, gave moments to 7 of 18 that have no magnetic order, and made weak magnets' moments several times too large. Its competing phases and elements may have used any of our builds. Put on one zero, their energies agreed within 0.13 meV per atom in nine of ten, but about one magnetic run in fifty ended in another state."}, "notes": ["The moments are spins alone, and a site's is that within a sphere whose radius is about 0.4 of its atom's shortest bond.", "A label such as La1 counts that element's sites, in the structure's order."], "caution": "Some of these results are doubtful; see the notes after them.", "values": {"magnetic_order": "antiferromagnetic", "kind_of_order_is_decided_in_this_method": true, "net_moment_μB_per_formula_unit": 0.0, "site_moments_μB": {"La1": [0.04, -0.04], "La2": [0.08, -0.08], "Y2": [0.15, -0.15], "Y3": [0.07, -0.07], "Sc": [0.23, -0.23]}, "list_of_orders": [{"order": "the ground state's order (spins opposed in all of the Sc–Sc pairs at 3.10 Å)", "energy_meV_per_magnetic_atom": -3.1}, {"order": "no moments", "energy_meV_per_magnetic_atom": 0}]}, "structure": {"cell": {"a": 18.935, "b": 5.607, "c": 6.972, "beta": 94.19}, "sites": [["La", "4i", 0.1806, 0, 0.8781], ["La", "4i", 0.4403, 0, 0.3043], ["Y", "2a", 0, 0, 0], ["Y", "4i", 0.2494, 0, 0.3687], ["Y", "4i", 0.3695, 0, 0.8004], ["Sc", "4i", 0.0767, 0, 0.4359]], "relaxed_in": "r²SCAN", "starting_structure": "a calculated one from the Alexandria database"}, "ground_state": {"method": "r²SCAN", "program": "dft", "energy_above_hull_meV_per_atom": 85}, "notes_on_the_results": {"notes": ["By their coarse meshes of k-points, the list's energies can be several meV off.", "Spins are opposed in all of the Sc–Sc pairs at 3.10 Å and in all of the Sc–Y2 pairs at 3.34 Å. The spins form alternating (1 0 −1) layers, 1.7 Å apart. DFT often gives a metal weak moments that the real one lacks, so this one's may not be real.", "This is the lowest state found from 13 collinear starts. The list's distances and energies, per magnetic atom, are from rougher runs with fewer k-points, on the structure relaxed from parallel spins. With the two compared states relaxed and with the full k-points, this state lies 4.9 meV per magnetic atom below the state without moments. The atoms that count as magnetic here are 2/5 of the Y and all of the Sc."]}}